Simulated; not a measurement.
{"formula": "LiSr3In2", "space_group": "P-3m1", "property": "orbital make-up of the electronic states", "method": {"name": "r²SCAN, with Löwdin's projections of the states", "program": "our DFT code", "known_error": "In our tests on 61 crystals, our DFT code and VASP agreed within 0.05 eV on a centre and 1 point on a share nine times in ten, but another choice of orbitals often changes a share by 10 to 60% of itself, and typically moves a centre by 0.1 eV, or by 0.3 for an early metal's d and 0.7 for a metal's p."}, "notes": ["Our DFT code projects the states on free atoms' orbitals, made orthogonal by Löwdin's method, and our own script averages over energy, so counts and shares are approximate.", "A shell's centre is the mean energy of the middle 80% of its filled states, over all its element's atoms, and its marks are the means around their 10% and 90% points. Its count includes its share of the bonds, so a formally empty shell has one too.", "Energies are from the Fermi level, and states are counted down to −17 eV. A shell may have gaps between its marks, so its centre is a mean and needn't be a level. Weight in a distant band can pull a mark far out, and the centre too.", "Densities of states are of both spins, and are converged to about 5%, except beside narrow peaks and in dips. Those at the Fermi level are averaged over about 0.1 eV, so beside a steep edge they take in its tail.", "The rest of the states lies in shells that aren't named, such as most elements' outer s, or in no orbital, as between the atoms. Most metals' empty p shells aren't projected on, so their neighbours' counts and shares take in part of that weight.", "The empty d shell of Sr is projected on for the shares, and not for the counts.", "The d shell of Sr is wide enough to take in part of the neighbours' states, so its weight at the Fermi level can be too high.", "These states are calculated without spin–orbit coupling, which would split In 5p."], "caution": "The crystal's structure or ground state is in some doubt; see the notes after the results.", "values": {"filled_shells": {"In 5s": {"electrons_per_atom": 1.7, "centre_eV": -5.05, "lower_mark_eV": -5.8, "upper_mark_eV": -3.0}, "In 5p": {"electrons_per_atom": 3.1, "centre_eV": -0.98, "lower_mark_eV": -2.2, "upper_mark_eV": -0.2}}, "states_at_the_fermi_level_per_eV_per_atom": 0.55, "mean_states_per_eV_per_atom_in_ranges_from_the_fermi_level": {"−1.5 to 0 eV": 0.71, "−0.3 to 0 eV": 0.78, "0 to 0.3 eV": 0.49, "0 to 1.5 eV": 0.52}, "shares_at_the_fermi_level_percent": {"In 5p": 50, "Sr 4d": 39, "In 5s": 1, "the rest": 9}, "states_at_the_fermi_level_per_eV_per_atom_of_its_element": {"Sr 4d": 0.43, "In 5s": 0.023, "In 5p": 0.82}}, "structure": {"cell": {"a": 5.783, "c": 14.183}, "sites": [["Li", "2d", "1/3", "2/3", 0.169], ["Sr", "2c", 0, 0, 0.2539], ["Sr", "2d", "1/3", "2/3", 0.4215], ["Sr", "2d", "1/3", "2/3", 0.9182], ["In", "1a", 0, 0, 0], ["In", "1b", 0, 0, 0.5], ["In", "2d", "1/3", "2/3", 0.6722]], "relaxed_in": "r²SCAN", "starting_structure": "a calculated one from the Alexandria database"}, "ground_state": {"method": "r²SCAN", "program": "our DFT code", "energy_above_hull_meV_per_atom": 15, "magnetic_order": "ferrimagnetic", "kind_of_order_is_decided_in_this_method": false}, "notes_on_the_results": {"notes": ["Within 1.5 eV of the Fermi level the density of states, per eV and atom and averaged over about 0.1 eV, is highest (0.95) at −0.30 eV. It stays above half of that from −1.33 to +0.93 eV. Within 1.5 eV of the Fermi level it is lowest (0.45) at −1.40 eV.", "The remaining notes are on the crystal's structure and ground state.", "The magnetic order is undecided, since the lowest states are too close to rank with confidence. DFT often gives a metal weak moments that the real one lacks, so this one's may not be real."]}, "run_times": {"this_property": ["Our DFT code, r²SCAN single point with density of states, 2 runs (12 atoms, 147 k-points, 845-point k-mesh for the density of states, spin-polarised): 1.8 to 1.9 min each on 16 vCPUs (Intel Xeon).", "Of these, the runs added for the analysis of the shells (methods run: r²SCAN) used 29 vCPU-minutes.", "Of these, the runs added for the analysis of the Fermi level (methods run: r²SCAN) used 30 vCPU-minutes.", "A calculation may also rest on runs that weren't added for it."]}}